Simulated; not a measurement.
{"formula": "Ag2Mn3V3O12", "space_group": "C2/c", "property": "surface energy and work function", "of": {"face": "(0 0 1)", "terminations": ["O (out of MnVO), with O at 0.88 Å, O at 1.41 Å, MnV (out of MnVO) at 1.53 Å and 2 O at 1.86 Å beneath it as cut", "O (out of MnVO), with Ag at 0.77 Å, O at 0.88 Å, O at 1.41 Å, MnV (out of MnVO) at 1.53 Å and 2 O at 1.86 Å beneath it as cut"]}, "method": {"name": "r²SCAN on a slab", "program": "dft"}, "notes": ["The cut isn't flat, but goes round some atoms.", "The slab's two sides differ, so its energy and stress are their means, and any pair of numbers is in the order of the terminations.", "In r²SCAN+U (U = 1.7 eV on Mn and 1 eV on V) the crystal has a gap of 0.32 eV. Here it's relaxed and cut without the U, which our slabs keep only for closed shells, or for magnets with a clear gap. The slab's d or f electrons may still have settled in other orbitals than the crystal's, which isn't checked directly.", "The slab is bare and stoichiometric. A learned potential (PET-OMat) chose its cut and starting positions, from which r²SCAN relaxed it, with its middle held.", "The remaining notes are on the crystal's structure and ground state.", "r²SCAN can choose the wrong magnetic order, or give one to a crystal that really has none."], "caution": "Some of these results are doubtful; see the notes after them.", "structure": {"cell": {"a": 11.782, "b": 13.063, "c": 6.821, "beta": 111.79}, "sites": [["Ag", "4a", 0, 0, 0], ["Ag", "4e", 0, 0.495, 0.25], ["Mn", "4e", 0, 0.7691, 0.25], ["Mn", "8f", 0.2096, 0.3384, 0.6198], ["V", "4e", 0, 0.2079, 0.25], ["V", "8f", 0.2281, 0.3881, 0.1201], ["O", "8f", 0.0412, 0.2801, 0.4825], ["O", "8f", 0.1155, 0.1274, 0.252], ["O", "8f", 0.1204, 0.101, 0.825], ["O", "8f", 0.159, 0.4934, 0.6014], ["O", "8f", 0.1604, 0.3257, 0.8791], ["O", "8f", 0.2161, 0.3182, 0.3286]], "relaxed_in": "r²SCAN", "starting_structure": "a calculated one from the Materials Project", "slab": {"atoms": 80, "thickness_A": 12.7, "surface_cell": {"a": 8.8, "b": 8.8, "gamma": 95.9}}}, "values": {"mean_surface_energy_J_per_m2": null, "work_function_eV": null}, "ground_state": {"method": "r²SCAN", "program": "dft", "energy_above_hull_meV_per_atom": 36, "magnetic_order": "ferromagnetic"}, "notes_on_the_results": {"notes": ["More than 3.5 Å below the face, neighbouring atoms move 0.5 Å against each other as the slab relaxes, so it may no longer be a piece of this crystal. So its figures are unreliable, and none is given as a value.", "The cut breaks 13.0 Mn–O (2.00 to 2.16 Å) and 6.5 Ag–O (2.42 to 2.54 Å) bonds per nm², besides 2.6 Ag–O (2.93 Å) contacts, for the two new faces together.", "The remaining notes are on the crystal's structure and ground state.", "Without a U, the gap in r²SCAN of a compound with moments on an open d shell can be several times too narrow."], "on_the_method": {"known_error": "None applies, since it gives no value."}}, "run_times": {"this_property": ["The learned potential PET-OMat, first guess at the structure, which DFT may not use (40 atoms): 12 s on 4 vCPUs (AMD EPYC).", "The learned potential PET-OMat, screening and relaxations of candidate slabs, 4 runs: from 3.7 min (at most 96 atoms, 1 face) to 13 min (at most 144 atoms, 6 faces) on 16 vCPUs (AMD EPYC), summing to 26 min.", "r²SCAN relaxation in a fixed cell, 5 runs (80 atoms, spin-polarised, cell with vacuum): from 5.1 min (24 k-points, 8 steps) to 15 min (25 k-points, 10 steps) on 16 vCPUs (AMD EPYC), summing to 55 min.", "r²SCAN single point, 8 runs (spin-polarised): from 3.5 min (40 atoms, 400 k-points) to 11 min (80 atoms, 49 k-points, cell with vacuum) on 16 vCPUs (AMD EPYC), summing to 52 min.", "r²SCAN single point with band energies (80 atoms, 49 k-points, bands at 20 k-points, spin-polarised, cell with vacuum): 9.1 min on 16 vCPUs (AMD EPYC).", "Together these used 38 vCPU-hours.", "These runs were for 5 cuts of its faces together."]}}